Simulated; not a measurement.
{"formula": "Ti3CBi", "space_group": "Cmcm", "property": "orbital make-up of the electronic states", "method": {"name": "r²SCAN, with Löwdin's projections of the states", "program": "our DFT code", "known_error": "In our tests on 61 crystals, our DFT code and VASP agreed within 0.05 eV on a centre and 1 point on a share nine times in ten, but another choice of orbitals often changes a share by 10 to 60% of itself, and typically moves a centre by 0.1 eV, or by 0.3 for an early metal's d and 0.7 for a metal's p."}, "notes": ["Our DFT code projects the states on free atoms' orbitals, made orthogonal by Löwdin's method, and our own script averages over energy, so counts and shares are approximate.", "A shell's centre is the mean energy of the middle 80% of its filled states, over all its element's atoms, and its marks are the means around their 10% and 90% points. Its count includes its share of the bonds, so a formally empty shell has one too.", "Energies are from the Fermi level, and states are counted down to −17 eV. A shell may have gaps between its marks, so its centre is a mean and needn't be a level. Weight in a distant band can pull a mark far out, and the centre too.", "Densities of states are of both spins, and are converged to about 5%, except beside narrow peaks and in dips. Those at the Fermi level are averaged over about 0.1 eV, so beside a steep edge they take in its tail.", "The rest of the states lies in shells that aren't named, such as most elements' outer s, or in no orbital, as between the atoms. Most metals' empty p shells aren't projected on, so their neighbours' counts and shares take in part of that weight.", "These states are calculated without spin–orbit coupling, which would split Bi 6p."], "structure": {"cell": {"a": 3.267, "b": 11.87, "c": 8.336}, "sites": [["Ti", "4c", 0, 0.0362, 0.25], ["Ti", "8f", 0, 0.3897, 0.0472], ["C", "4a", 0, 0, 0], ["Bi", "4c", 0, 0.742, 0.25]], "relaxed_in": "r²SCAN", "starting_structure": "a calculated one from the Open Quantum Materials Database"}, "values": {"filled_shells": {"Ti 3d": {"electrons_per_atom": 2.9, "centre_eV": -2.02, "lower_mark_eV": -5.8, "upper_mark_eV": -0.3}, "C 2p": {"electrons_per_atom": 3.4, "centre_eV": -3.69, "lower_mark_eV": -5.1, "upper_mark_eV": -2.7}, "Bi 6s": {"electrons_per_atom": 1.7, "centre_eV": -12.03, "lower_mark_eV": -13.1, "upper_mark_eV": -8.9}, "Bi 6p": {"electrons_per_atom": 3.7, "centre_eV": -3.82, "lower_mark_eV": -5.7, "upper_mark_eV": -2.0}}, "states_at_the_fermi_level_per_eV_per_atom": 0.57, "mean_states_per_eV_per_atom_in_ranges_from_the_fermi_level": {"−1.5 to 0 eV": 0.69, "−0.3 to 0 eV": 0.59, "0 to 0.3 eV": 0.69, "0 to 1.5 eV": 0.89}, "shares_at_the_fermi_level_percent": {"Ti 3d": 89, "Bi 6p": 5, "C 2p": 1, "the rest": 4}, "states_at_the_fermi_level_per_eV_per_atom_of_its_element": {"Ti 3d": 0.85, "C 2p": 0.03, "Bi 6s": 0.008, "Bi 6p": 0.16}}, "ground_state": {"method": "r²SCAN", "program": "our DFT code", "energy_above_hull_meV_per_atom": 0, "magnetic_order": "none"}, "notes_on_the_results": {"notes": ["Within 1.5 eV of the Fermi level the density of states, per eV and atom and averaged over about 0.1 eV, is highest (1.29) at +1.20 eV. Within 1.5 eV of the Fermi level it is lowest (0.44) at the lower end of that range."]}, "run_times": {"this_property": ["Our DFT code, r²SCAN single point with density of states (10 atoms, 605 k-points, 3,528-point k-mesh for the density of states): 36 s on 16 vCPUs (AMD EPYC)."]}}